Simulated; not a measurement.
{"formula": "TaNbS", "space_group": "P4/nmm", "property": "band gap", "method": {"name": "HSE06, without phonons or spin–orbit coupling", "program": "dft", "known_error": "In our tests HSE06 closed several narrow gaps, of up to 0.3 eV, and an optical one of 0.75 eV. A zero can also be false where the real crystal has a lower symmetry."}, "notes": ["The calculation keeps the crystal's symmetry, so it could miss a gap that needs orbitals or charges to order, or atoms to pair."], "structure": {"origin_choice": 2, "cell": {"a": 3.33, "c": 9.358}, "sites": [["Ta", "2c", 0.25, 0.25, 0.0838], ["Nb", "2c", 0.25, 0.25, 0.7306], ["S", "2c", 0.25, 0.25, 0.3689]], "relaxed_in": "r²SCAN", "starting_structure": "a calculated one from the Open Quantum Materials Database"}, "values": {"band_gap_eV": 0.0, "band_gap_with_spin_orbit_eV": null}, "ground_state": {"method": "r²SCAN", "program": "dft", "energy_above_hull_meV_per_atom": 9, "band_gap_eV": 0.0, "band_gap_with_spin_orbit_eV": 0.0, "magnetic_order": "none"}, "notes_on_the_results": {"notes": ["HSE06 with spin–orbit coupling wasn't run, since so plain a metal would have no gap with it either."]}, "run_times": {"this_property": ["HSE06 single point with band energies (6 atoms, 128 k-points, bands at 12 k-points): 82 s on 16 vCPUs (AMD EPYC).", "HSE06 single point (6 atoms, 128 k-points): 19 s on 16 vCPUs (AMD EPYC).", "Together these used 27 vCPU-minutes."]}}